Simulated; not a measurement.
{"formula": "Pa2O4S", "space_group": "R-3m", "property": "electric field gradients and quadrupole couplings", "method": {"name": "r²SCAN", "program": "dft", "known_error": "In our tests on 74 crystals, 83 quadrupole couplings of various elements lay typically 10% from the measured ones, and within 25% four times in five, though small ones can be far off."}, "notes": ["The gradients are for atoms at rest. Vzz is the tensor's principal value of largest size. A coupling is the size of eQVzz/h, for the isotope's tabulated quadrupole moment Q (Stone, IAEA, INDC(NDS)-0833, 2021). A site's number counts its element's sites in the structure's order. The gradients are calculated with harder PAW data than usual, which can change the gradients at elements other than Pa by about a tenth.", "Spin–orbit coupling is left out, which can move the gradients at and beside Pa. In our tests it moved some heavy elements' by next to nothing, and Bi's in Bi₂Se₃ by over half.", "The remaining notes are on the crystal's structure and ground state.", "Few compounds of Pa have been made, so a missing competing phase is likelier than usual.", "Where empty 5f levels set the gap, that in r²SCAN can be far narrower than a hybrid functional's, and we haven't tested it against measurement.", "With spin–orbit coupling a gap in r²SCAN is usually too narrow, so it needn't be nearer the real one than the gap without."], "caution": "The crystal's structure or ground state is in some doubt; see the notes after the results.", "values": {"sites": {"Pa": {"Vzz_1e21_V_per_m2": 45.9, "asymmetry": 0.0, "Vzz_axis": "along c (towards a neighbouring O)"}, "O1": {"Vzz_1e21_V_per_m2": 1.31, "asymmetry": 0.0, "isotope": "17O", "quadrupole_coupling_size_MHz": 0.812, "highest_NQR_line_MHz": 0.243}, "O2": {"Vzz_1e21_V_per_m2": -1.35, "asymmetry": 0.0, "isotope": "17O", "quadrupole_coupling_size_MHz": 0.837, "highest_NQR_line_MHz": 0.251}, "S": {"Vzz_1e21_V_per_m2": 2.05, "asymmetry": 0.0, "isotope": "33S", "quadrupole_coupling_size_MHz": 3.45, "highest_NQR_line_MHz": 1.72}}}, "structure": {"cell": {"a": 3.856, "c": 22.373}, "sites": [["Pa", "6c", 0, 0, 0.2369], ["O", "6c", 0, 0, 0.1385], ["O", "6c", 0, 0, 0.4234], ["S", "3a", 0, 0, 0]], "relaxed_in": "r²SCAN", "starting_structure": "a calculated one from the Alexandria database"}, "ground_state": {"method": "r²SCAN", "program": "dft", "energy_above_hull_meV_per_atom": 17, "magnetic_order": "none"}, "notes_on_the_results": {"notes": ["The remaining notes are on the crystal's structure and ground state.", "The crystal lies 17 meV per atom above another structure of this formula, one from our own calculations in space group Cmmm."]}, "run_times": {"this_property": ["r²SCAN single point with electric field gradients (7 atoms, 400 k-points, 800 eV cutoff): 35 s on 4 vCPUs (Intel Xeon)."]}}